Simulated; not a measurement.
{"formula": "Rb2UF6", "space_group": "Immm", "property": "relaxed structure and formation energy", "method": {"name": "r²SCAN+U (U = 1 eV on uranium)", "program": "dft", "known_error": "On oxides and halides of Ce and uranium in our tests, it missed measured formation enthalpies by 0.04 eV per atom on average."}, "notes": ["A learned potential took the relaxation's first steps, and DFT finished it. No distortion of lower symmetry was looked for, except any that an order of spins or orbitals brings, so the crystal may be unstable against one.", "The values with spin–orbit coupling rest on a further run, with no atom moved and the spins started along c. All the others leave it out.", "The hull is built from a list of measured and predicted phases of these elements, in the same method. Most of those were relaxed by a learned potential and then loosely by DFT, which in a few left the potential's cell as it was.", "The energies of the metals with a U, and of O₂, F₂ and Cl₂, each have a shift that is fitted to measured formation enthalpies.", "In our tests on fluorides of Cr and Co, the method favoured the metal's higher valence by about 0.2 eV per metal atom, which bears on the energy above the hull.", "A label such as F1 counts that element's sites, in the structure's order.", "The formation energy is relative to bcc Rb, uranium's fitted energy and F₂'s fitted energy.", "The moments on uranium are the spins alone, without the orbital moment, which opposes the spin and is usually as large or larger. The real moments on uranium, and their order, may be quite different, or they may vanish.", "Uranium has no stable isotope, so this crystal is radioactive.", "The formation energy isn't corrected for spin–orbit coupling.", "In our tests on UO₂, CeO₂ and CeF₃, the gap in r²SCAN+U was about 1 to 3 eV too narrow (against the measured gaps in Chen and Kaltsoyannis, J. Phys. Chem. C 126, 11426, 2022; Lukens et al., Chemical Science, 2023; and Itoh et al., Journal of Luminescence, 2009).", "With spin–orbit coupling a gap in r²SCAN+U is usually too narrow, so it needn't be nearer the real one than the gap without.", "r²SCAN+U can choose the wrong magnetic order, or give one to a crystal that really has none."], "caution": "Some of these results are doubtful; see the notes after them.", "structure": {"cell": {"a": 4.162, "b": 6.451, "c": 12.702}, "sites": [["Rb", "4i", 0, 0, 0.3342], ["U", "2a", 0, 0, 0], ["F", "4h", 0, 0.3092, 0.5], ["F", "8l", 0, 0.2152, 0.1355]], "relaxed_in": "r²SCAN+U (U = 1 eV on uranium)", "before_relaxation": {"source": "a guess, made by putting other elements into another crystal's structure, and relaxing or resizing it with learned potentials", "space_group": "Immm", "cell": {"a": 4.155, "b": 6.388, "c": 12.714}, "sites": [["Rb", "4i", 0, 0, 0.3347], ["U", "2a", 0, 0, 0], ["F", "4h", 0, 0.3072, 0.5], ["F", "8l", 0, 0.2141, 0.1362]]}}, "values": {"formation_energy_eV_per_atom": -3.647, "energy_above_hull_meV_per_atom": 0, "band_gap_eV": 1.98, "gap_is_direct": false, "least_direct_gap_eV": 1.99, "density_g_per_cm3": 5.09, "volume_Å3_per_atom": 18.95, "magnetic_order": "ferromagnetic", "kind_of_order_is_decided_in_this_method": false, "net_moment_μB_per_formula_unit": 2.0, "band_gap_with_spin_orbit_eV": 1.75, "dimensions_of_bonding": 3, "is_polar": false, "nearest_neighbours_Å": {"U–F": 2.21, "Rb–F": 2.8}, "neighbours": {"Rb": "8 F (4 at 2.80, 2 at 2.88 and 2 at 2.90 Å) [distorted RbF₈ cube]", "U": "8 F (4 at 2.21 and 4 at 2.42 Å) [UF₈ cube]", "F1": "2 U at 2.42 Å (119° apart) and 2 Rb at 2.90 Å", "F2": "1 U at 2.21 Å and 3 Rb (2 at 2.80 and 1 at 2.88 Å)"}, "lowest_mixture_of_other_formulas": [{"formula": "RbUF5", "space_group": "P2_1/c", "share_of_atoms": 0.583, "formation_energy_eV_per_atom": -3.812, "structure_is_from": "the Materials Project"}, {"formula": "Rb5UF9", "space_group": "Cmc2_1", "share_of_atoms": 0.417, "formation_energy_eV_per_atom": -3.352, "structure_is_by_analogy": true}], "energy_above_that_mixture_meV_per_atom": -26}, "measured": ["Measured on Rb2UF6 (Cmcm): volume 17.70 Å³/atom (diffraction)."], "notes_on_the_results": {"notes": ["The lowest orders that were compared lie within 1 meV per magnetic atom of each other, so in this method the crystal would order only below about 10 K, if at all, unless other pairs of spins couple more strongly.", "Through its 8 F, U shares edges with 2 U. That count leaves out Rb.", "Another structure of this formula, one built by analogy with a form of Rb₂ThF₆, in space group P-62m, lies 3 meV per atom above the crystal, which counts as a tie, and its volume is about 11% smaller.", "Another structure of this formula, a measured one (COD 4031244) in space group Cmcm, lies 8 meV per atom above the crystal.", "The relaxed crystal is itself among the listed phases, one built by analogy with a form of K₂UF₆.", "The magnetic order is undecided, since the lowest states are too close to rank with confidence.", "Occupations of the f shells' natural orbitals, out of 1 for each spin, with U = 1 eV on uranium: U, majority 0.99 × 2, 0.12, 0.09, 0.05, 0.04 × 2 and minority 0.10, 0.07, 0.04 × 3, 0.03, 0.02. These 5f orbitals are found without spin–orbit coupling, which would mix them, so the real states are combinations of them.", "The electrons with a U may settle in several states, and this is the lowest that a search found in this cell.", "The band gap is indirect, from the zone-boundary point k = (0, 0.5, 0.5) to the zone-boundary point k = (0, 0, 1). Both edges of the gap belong to the majority spin. The least direct gap within one spin lies at the zone-boundary point k = (0, 0, 1). Here k is in the reciprocal axes of the conventional cell."]}, "run_times": {"relaxation_and_ground_state": ["The learned potential PET-OMat, first guess at the structure, which DFT may not use (9 atoms): 8 s on 4 vCPUs (AMD EPYC).", "r²SCAN+U single point, 15 runs: from 9 s (9 atoms, 72 k-points, light settings) to 76 s (9 atoms, 240 k-points, spin-polarised) on 4 vCPUs (Intel Xeon), summing to 7.3 min.", "r²SCAN+U single point (18 atoms, 120 k-points, spin-polarised): 35 s on 16 vCPUs (Intel Xeon).", "r²SCAN+U search for the lowest filling of the orbitals, 2 runs (9 atoms, 16 k-points, spin-polarised, light settings): 10 to 26 s each on 4 vCPUs (Intel Xeon).", "r²SCAN+U relaxation (9 atoms, 48 k-points, spin-polarised, 5 steps): 1.8 min on 4 vCPUs (Intel Xeon).", "r²SCAN+U single point with band energies, 2 runs (9 atoms, 240 k-points, spin-polarised): 17 s (bands at 26 k-points) and 31 s (bands at 80 k-points) on 16 vCPUs (Intel Xeon).", "r²SCAN+U single point with band energies (9 atoms, 45 k-points, bands at 16 k-points, spin-polarised): 14 s on 4 vCPUs (Intel Xeon).", "r²SCAN+U+SOC single point with band energies, 2 runs (9 atoms, 45 k-points): 28 s (bands at 16 k-points) and 2.4 min (with a search for the band edges over many further k-points) on 16 vCPUs (Intel Xeon).", "Together these used 1.8 vCPU-hours."]}}